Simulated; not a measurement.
{"formula": "DyCuSn", "space_group": "P6_3mc", "property": "vacancy", "of": {"defect": "Cu vacancy", "charge": 0}, "method": {"name": "r²SCAN supercell, relaxed in a fixed cell", "program": "our DFT code", "known_error": "In 25 pure metals the vacancy's energy was 0.3 eV from the measured one on average and up to 1.1 eV off; no alloy or metallic compound was checked, and of magnetic compounds only two oxides, whose O vacancies were 0.3 and 0.9 eV too high."}, "notes": ["It is in a supercell of 48 atoms that repeats every 10.7 Å.", "The 4f electrons of Dy are held in the core, so their moments are left out, and their number can't change beside a vacancy.", "In the compound the chemical potential of Cu is at most its element's, and wherever it is lower, the vacancy costs less by as much.", "The values leave out spin–orbit coupling.", "The remaining notes are on the crystal's structure and ground state.", "Dy is calculated as trivalent, with its 4f electrons held in the core, so their moment and levels are left out. Its PAW file is pslibrary's, regenerated with an added f projector that was set by agreement with VASP.", "The ground state's values with spin–orbit coupling are our DFT code's without it, plus the changes that VASP finds in r²SCAN, since our DFT code can't add it with our PAW files that hold 4f electrons in the core."], "caution": "Some of these results are doubtful; see the notes after them.", "values": {"formation_energy_with_its_atom_put_in_its_element_eV": 0.89, "the_same_with_no_atom_moved_eV": 1.02, "element_as": "fcc Cu (space group Fm-3m)", "change_of_net_moment_without_4f_moments_muB": 0.0}, "structure": {"cell": {"a": 4.503, "c": 7.277}, "sites": [["Dy", "2a", 0, 0, 0], ["Cu", "2b", "1/3", "2/3", 0.1739], ["Sn", "2b", "1/3", "2/3", 0.7693]], "relaxed_in": "r²SCAN", "starting_structure": "a calculated one from the Materials Project"}, "ground_state": {"method": "r²SCAN", "program": "our DFT code", "energy_above_hull_meV_per_atom": 0, "magnetic_order_without_4f_moments": "none"}, "notes_on_the_results": {"notes": ["The energy with no atom moved is rough, since it adds the gain by relaxing as found on the relaxation's coarser k-points.", "Relaxing moves the nearest atoms: 4 Sn by 0.04 Å outwards on average; 3 Dy by 0.13 Å inwards.", "The final run's finer k-points lowered the vacancy's energy by 0.12 eV, which is included. A learned potential (PET-OMat) gave DFT its first guess, and found no other low minimum by pushing the atoms around this vacancy."]}, "run_times": {"this_property": ["The learned potential PET-OMat, relaxations of a supercell with a vacancy (47 atoms, 1 defect position): 28 s on 16 vCPUs (AMD EPYC).", "Our DFT code, r²SCAN relaxation in a fixed cell, 2 runs (16 k-points): 50 s (48 atoms, 4 steps) and 1.8 min (47 atoms, 5 steps) on 16 vCPUs (Intel Xeon).", "Our DFT code, r²SCAN single point, 5 runs: from 15 s (47 atoms, 16 k-points) to 4.2 min (47 atoms, 144 k-points) on 16 vCPUs, summing to 7.0 min.", "Our DFT code, r²SCAN single point (6 atoms, 128 k-points): 5 s on 4 vCPUs (AMD EPYC).", "Together these used 2.7 vCPU-hours.", "Its runs, timed or not, include those on the perfect crystal, but not any shared ones behind its element's energy."]}}